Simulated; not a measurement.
{"formula": "Rb2W3O9(TeO3)", "space_group": "P31c", "property": "lattice thermal conductivity", "of": {"temperature_K": 600}, "method": {"name": "the phonons' Boltzmann equation with three-phonon, four-phonon and isotope scattering, and wave-like tunnelling between branches, on forces from r²SCAN", "program": "The DFT code, phono3py 4.13 and FourPhonon 1.3, with our own scripts for the force constants", "known_error": "In our test of r²SCAN near 300 K on 7 crystals with such strongly damped phonons, it was typically a factor of 1.4 from the measured value, and mostly too low."}, "notes": ["The conductivity is a mean over directions, for the perfect lattice as it is at 0 K, whether or not that survives to this temperature.", "The force constants were fitted to the forces in 48 randomly displaced supercells, with Born charges found by perturbation theory with r²SCAN.", "The strongest bonds set the cubic forces' share, which says little of a loosely held atom.", "The carriers' medians are weighted by the heat that each mode carries, and that of the free path needn't be the product of the other two. These medians follow whichever modes still carry the heat, so more scattering can raise them.", "The carriers' speed along a direction is only its part that way, and the figures that name no direction are of the mean.", "Branches are counted from the lowest at each wavevector.", "The phonons' mesh has 147 wavevectors, and a listed mode's share of the heat is that of all its equivalent wavevectors together. The modes nearest Γ also stand for the longer waves that the mesh misses, so their shares, and those of the lowest frequencies, depend on the mesh. The four-phonon rates are sampled at random, so the lifetime and share of a mode that is scattered mostly that way can be far off.", "Tunnelling between branches is in the conductivity, and is left out of the shares of the heat and of the medians.", "An element's sites are numbered in the order in which the structure lists them.", "Wavevectors q are in the reciprocal axes of the conventional cell.", "The values leave out spin–orbit coupling.", "The remaining notes are on the crystal's structure and ground state.", "In a wide-gap oxide of Ti, V, Nb, Ta, Mo or W, the gap in r²SCAN is typically 0 to 15% below the measured edge of absorption, by our tests.", "With spin–orbit coupling a gap in r²SCAN is usually too narrow, so it needn't be nearer the real one than the gap without."], "caution": "Some of these results are doubtful; see the notes after them.", "structure": {"cell": {"a": 7.315, "c": 12.216}, "sites": [["Rb", "2b", "1/3", "2/3", 0], ["Rb", "2b", "1/3", "2/3", 0.3826], ["W", "6c", 0.1452, 0.339, 0.7137], ["Te", "2a", 0, 0, 0.4549], ["O", "6c", 0.0881, 0.5487, 0.7534], ["O", "6c", 0.1273, 0.248, 0.2033], ["O", "6c", 0.1322, 0.2616, 0.8811], ["O", "6c", 0.1941, 0.3932, 0.5743]], "relaxed_in": "r²SCAN", "starting_structure": "a measured one from the Crystallography Open Database"}, "values": {"conductivity_W_per_m_K": 0.91, "conductivity_by_axis_W_per_m_K": {"a": 1.1, "b": 1.1, "c": 0.5}, "isotopically_pure_conductivity_W_per_m_K": 0.91, "conductivity_in_100_nm_grains_W_per_m_K": 0.89, "conductivity_by_axis_within_one_100_nm_grain_W_per_m_K": {"a": 1.1, "b": 1.1, "c": 0.48}, "frequency_below_which_heat_is_carried_in_100_nm_grains_cm-1": {"50%": 69, "90%": 442}, "percent_of_heat_by_the_lowest_three_branches_in_100_nm_grains": 24, "lattice_thermal_diffusivity_mm2_per_s": 0.38, "isochoric_heat_capacity_MJ_per_m3_K": 2.42, "heat_carriers": {"median_free_path_nm": 1.9, "median_speed_km_per_s": 1.8, "median_lifetime_ps": 1.1, "percent_of_heat_capacity_that_carries_half_the_heat": 2.0}, "heat_carriers_along_the_best_direction": {"median_speed_km_per_s": 1.4, "median_lifetime_ps": 1.1, "percent_of_heat_capacity_that_carries_half_the_heat": 1.2}, "heat_carriers_along_the_worst_direction": {"median_speed_km_per_s": 1.2, "median_lifetime_ps": 1.6, "percent_of_heat_capacity_that_carries_half_the_heat": 0.37}, "frequency_below_which_heat_is_carried_cm-1": {"50%": 64, "90%": 409}, "percent_of_heat_by_frequency_cm-1": {"0 to 100": 69, "100 to 200": 10, "200 to 300": 6, "300 to 400": 5, "400 to 500": 2, "500 to 600": 0, "600 to 700": 4, "over 700": 4}, "percent_of_heat_by_branch": {"1": 13, "2": 12, "3": 2, "4": 7, "5": 11, "6": 1, "7 to 108": 56}, "modes_that_carry_the_most_heat": [{"branch": 5, "at": "q = (1/7, 0, 1/3)", "equivalent_wavevectors": 12, "frequency_cm-1": 38, "speed_km_per_s": 2.8, "lifetime_ps": 2.6, "percent_of_heat": 5.5}, {"branch": 2, "at": "q = (1/7, 0, 0)", "equivalent_wavevectors": 6, "frequency_cm-1": 23, "speed_km_per_s": 2.5, "lifetime_ps": 7.0, "percent_of_heat": 5.4}, {"branch": 1, "at": "q = (1/7, 0, 0)", "equivalent_wavevectors": 6, "frequency_cm-1": 13, "speed_km_per_s": 1.9, "lifetime_ps": 11, "percent_of_heat": 4.6}, {"branch": 5, "at": "q = (0, 0, 1/3)", "equivalent_wavevectors": 2, "frequency_cm-1": 29, "speed_km_per_s": 2.9, "lifetime_ps": 8.0, "percent_of_heat": 4.3}, {"branch": 4, "at": "q = (1/7, 0, 0)", "equivalent_wavevectors": 6, "frequency_cm-1": 36, "speed_km_per_s": 3.6, "lifetime_ps": 2.3, "percent_of_heat": 3.8}, {"branch": 2, "at": "q = (1/7, 0, 1/3)", "equivalent_wavevectors": 12, "frequency_cm-1": 27, "speed_km_per_s": 1.8, "lifetime_ps": 4.5, "percent_of_heat": 3.8}, {"branch": 1, "at": "q = (1/7, 0, 1/3)", "equivalent_wavevectors": 12, "frequency_cm-1": 24, "speed_km_per_s": 1.8, "lifetime_ps": 3.5, "percent_of_heat": 3.2}, {"branch": 21, "at": "q = (2/7, 1/7, 1/3)", "equivalent_wavevectors": 12, "frequency_cm-1": 88, "speed_km_per_s": 3.3, "lifetime_ps": 1.0, "percent_of_heat": 1.9}], "heat_capacity_weighted_anharmonic_linewidth_percent_of_frequency": 7.0, "that_linewidth_without_four_phonon_scattering_percent": 4.3, "cubic_forces_at_classical_thermal_displacements_percent_of_harmonic": 21, "four_phonon_percent_of_heat_carrying_phonons_scattering": 26, "tunnelling_percent_of_conductivity": 58}, "ground_state": {"method": "r²SCAN", "program": "dft", "energy_above_hull_meV_per_atom": 0, "magnetic_order": "none"}, "notes_on_the_results": {"notes": ["The conductivity would be 20% higher without four-phonon scattering, and unchanged in the relaxation-time approximation.", "Our own correction for the longest sound waves, which phono3py's mesh samples poorly, gives 5% of the conductivity.", "The grains' walls are taken to scatter every phonon. The conductivity in grains includes 0.53 W/(m K) of tunnelling, which was calculated again with the walls' scattering added to the modes' widths. The values by axis within one grain include tunnelling.", "Tunnelling isn't calculated again for the mean values without four-phonon scattering and with one isotope of each element, but is held at 0.53 W/(m K).", "By the fitted force constants, the lowest optical mode at Γ is 25 cm⁻¹, moving the atoms mostly perpendicular to c, with 41% of its kinetic energy on W, 35% on Rb (32% on Rb1) and 16% on O; and the lowest mode of the waves that double the cell, at A, is 18 cm⁻¹, moving the atoms mostly perpendicular to c, with 48% of its kinetic energy on W, 25% on Rb (19% on Rb1), 17% on O and 10% on Te. Under 40 cm⁻¹ the fit can be off by tens of cm⁻¹, and can hide a weak instability. A mode can be low because its atoms are heavy, so these shares needn't show which atom is held most loosely.", "At 600 K its phonons are strongly damped. Heat then also shifts their frequencies, which is left out, and can change the value by a third or more.", "A separate calculation of its harmonic spectrum, by frozen waves, found no imaginary mode at its own wavevectors.", "The remaining notes are on the crystal's structure and ground state.", "The crystal's relaxation moved far from the starting structure.", "The ground state's band edges weren't searched for again with spin–orbit coupling, so its gap with that may be too wide."]}, "run_times": {"this_property": ["Drawing of randomly displaced supercells: 2 s on 4 vCPUs (AMD EPYC).", "r²SCAN single point, 50 runs: from 8 s (108 atoms, 2 k-points) to 45 s (180 atoms, 4 k-points) on 16 vCPUs (AMD EPYC), summing to 16 min.", "r²SCAN single point, 2 runs (108 atoms, 1 k-point): 22 to 24 s each on 4 vCPUs (AMD EPYC).", "r²SCAN DFPT permittivity and Born charges with their ground state (36 atoms, 32 k-points, further k-points of its own for the field's response): 36 s on 16 vCPUs (AMD EPYC).", "phono3py and FourPhonon, phonon Boltzmann transport with three-phonon scattering and randomly sampled four-phonon processes, after a fit of force constants to given forces (36 atoms, 147 three-phonon q-points): 6.0 min on 16 vCPUs (Intel Xeon).", "Together these used 6.0 vCPU-hours."]}}